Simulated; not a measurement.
{"material": "Hf₂Ga on CdTe(001)", "family": "metallic compounds on III–V and II–VI semiconductors", "design": {"semiconductor": "CdTe", "face": "(001)", "contact": "Hf2Ga"}, "name": "Hf₂Ga on CdTe(001)", "semiconductor": "CdTe", "semiconductor_face": "(001)", "contact": "Hf2Ga", "contact_structure": "relaxed from COD 1524524", "contact_space_group": "I4/mcm", "spin": "none, so any magnetic order is left out", "terminating_element": null, "segregated_element": null, "method": "Periodic cells of alternating semiconductor and contact, each with two interfaces and its own orientation of the contact, which takes the strain. The learned potential PET-MAD chose each cell's endings and arrangement. Our DFT code then relaxed all but the semiconductor's middle in r²SCAN (PAW, 480 eV). A barrier joins r²SCAN's Fermi level to the bulk's HSE06 band edges through the electrostatic potential in that middle, with spin–orbit coupling in the valence edge. It and the interface energy are means of the cell's two interfaces. The interface energy is against the bulk semiconductor and the strained contact, whose strain energy is the learned potential's, at the chemical potentials given, which are in the middle of any range that is left free, and against the pure element for any added atoms. That with no reservoir has each cell at the potentials that favour it least, of those that the two crystals allow. A relaxation has settled once its forces are under 0.12 eV/Å and the next step promises under 0.03 eV, or once they are under 0.35 eV/Å and two steps have gained under 0.03 eV.", "check_against_measurements": {"summary": "This method failed its comparison with measurements on such contacts. Against 47 published barriers of cleanly laid contacts on III–V crystals, nearly all pure metals and two on an antimony-covered face, it was 0.30 eV off (root mean square), and 0.19 eV too low on average. The difference between two contacts on one crystal was 0.22 eV off, which is worse than the 0.17 eV of predicting none, though the difference between two semiconductors under one metal did beat that. These compounds, the ordered alloys and interface energies are unchecked. So these values are this method's, and aren't known to be a real contact's.", "properties": {}}, "notes": ["with one cell, the barrier is that of the arrangement found, and another search could give a different one", "every interface is clean and at 0 K; the search lets the outer 3 to 4 Å of each crystal mix, which for a reactive metal can take up most or all of the contact, as that may be only 11 Å thick", "the search is short and can miss the lowest arrangement, and the barriers have no image lowering or band bending", "the k-mesh is shifted to leave out the zone's centre, so states at a band's very edge aren't sampled; a negative barrier means that the Fermi level lies in the band, and its size is rough", "VASP supplied the band edges' small steps from the k-mesh to the true extrema, and the spin–orbit shift", "the comparison with measurements above has no II–VI crystal; in a separate one, electron barriers on ZnS, ZnTe and CdTe were nearly 0.4 eV too low"], "caution": "Some of these results are doubtful; see the notes after them.", "electron_barrier_eV": 0.78, "hole_barrier_eV": 0.47, "hse06_band_gap_eV": 1.24, "interface_energy_J_per_m2": 0.16, "interface_energy_with_no_reservoir_J_per_m2": 1.05, "values_are": "means over the cells", "cells_without_a_result": 0, "barrier_standard_error_eV": 0.3, "barrier_standard_error_is": "from the difference between a cell's two interfaces", "chemical_potentials_against_the_elements_eV": {"Cd": -0.57, "Te": -0.57, "Hf": -0.35, "Ga": -0.7}, "cells": [{"contact_face": "(001)", "contact_strains_percent": [-1.8, -1.8], "area_angstrom2": 43.0, "formula": "Cd13Ga10Hf24Te19", "electron_barrier_eV": 0.78, "hole_barrier_eV": 0.47, "interface_energy_J_per_m2": 0.16, "rough_electron_barriers_at_the_semiconductors_upper_and_lower_faces_from_the_field_in_its_middle_eV": [1.08, 0.48], "k_mesh": [4, 4, 1], "largest_force_eV_per_angstrom": 0.044, "relaxation_settled": true, "thickest_mixed_layer_angstrom": 0.0, "contact_atoms": 34, "contact_atoms_over_3.6_angstrom_from_the_semiconductors": 22, "structure_from_the_learned_potential": {"lattice_angstrom": [[4.639, 4.639, 0.0], [-4.639, 4.639, 0.0], [0.204, -2.156, 41.094]], "species": ["Hf", "Hf", "Hf", "Hf", "Ga", "Ga", "Hf", "Hf", "Hf", "Hf", "Te", "Te", "Te", "Te", "Cd", "Cd", "Te", "Te", "Cd", "Cd", "Te", "Te", "Cd", "Cd", "Te", "Te", "Cd", "Cd", "Te", "Te", "Cd", "Cd", "Te", "Te", "Cd", "Cd", "Te", "Te", "Cd", "Te", "Te", "Te", "Hf", "Hf", "Hf", "Hf", "Ga", "Ga", "Hf", "Hf", "Hf", "Hf", "Ga", "Ga", "Hf", "Hf", "Hf", "Hf", "Ga", "Ga", "Hf", "Hf", "Hf", "Hf", "Ga", "Ga"], "cartesian_positions_angstrom": [[-3.737, 4.404, -16.772], [-0.878, 4.403, -16.77], [2.332, 5.812, -16.769], [2.33, 2.953, -16.755], [0.021, 6.708, -15.534], [0.004, 2.066, -15.533], [-2.312, 3.029, -14.247], [3.772, 4.367, -14.211], [0.888, 4.368, -14.212], [-2.309, 5.938, -14.073], [-0.135, 2.053, -12.707], [0.156, 6.689, -12.704], [-2.311, 4.49, -11.461], [2.33, 4.044, -11.431], [-0.003, 0.099, -9.843], [0.024, 4.736, -9.846], [0.003, 2.378, -8.192], [0.016, 7.018, -8.192], [-2.308, 2.314, -6.546], [2.332, 2.311, -6.556], [-2.32, 4.639, -4.92], [2.32, 4.639, -4.92], [4.639, 4.639, -3.28], [0.0, 4.639, -3.28], [0.0, 2.32, -1.64], [0.0, 6.959, -1.64], [2.32, 6.959, 0.0], [2.32, 2.32, 0.0], [-2.32, 4.639, 1.64], [2.32, 4.639, 1.64], [4.639, 4.639, 3.28], [0.0, 4.639, 3.28], [0.0, 2.32, 4.92], [0.0, 6.959, 4.92], [2.319, 6.951, 6.571], [2.322, 2.314, 6.589], [-2.619, 4.62, 8.225], [2.61, 4.648, 8.227], [-0.007, 4.606, 8.843], [-1.457, 6.906, 11.368], [0.276, 4.218, 11.956], [-4.328, 4.874, 11.998], [0.944, 6.869, 13.552], [-2.052, 5.354, 13.681], [2.564, 3.769, 13.683], [-0.717, 2.232, 13.791], [-4.414, 4.548, 15.005], [0.218, 4.565, 15.028], [1.111, 2.239, 16.264], [-2.121, 3.667, 16.264], [2.519, 5.446, 16.267], [-0.665, 6.884, 16.265], [0.208, 4.558, 17.641], [-4.428, 4.56, 17.644], [2.533, 3.674, 18.975], [-0.666, 2.24, 18.982], [1.098, 6.878, 18.976], [-2.108, 5.441, 18.981], [-4.423, 4.555, 20.297], [0.216, 4.558, 20.3], [-2.105, 3.672, 21.615], [-0.667, 6.878, 21.61], [1.1, 2.237, 21.61], [2.533, 5.44, 21.614], [0.216, 4.558, 22.946], [-4.423, 4.561, 22.946]]}, "structure_relaxed_in_r2scan": {"lattice_angstrom": [[4.639, 4.639, 0.0], [-4.639, 4.639, 0.0], [0.2, -2.208, 41.144]], "species": ["Hf", "Hf", "Hf", "Hf", "Ga", "Ga", "Hf", "Hf", "Hf", "Hf", "Te", "Te", "Te", "Te", "Cd", "Cd", "Te", "Te", "Cd", "Cd", "Te", "Te", "Cd", "Cd", "Te", "Te", "Cd", "Cd", "Te", "Te", "Cd", "Cd", "Te", "Te", "Cd", "Cd", "Te", "Te", "Cd", "Te", "Te", "Te", "Hf", "Hf", "Hf", "Hf", "Ga", "Ga", "Hf", "Hf", "Hf", "Hf", "Ga", "Ga", "Hf", "Hf", "Hf", "Hf", "Ga", "Ga", "Hf", "Hf", "Hf", "Hf", "Ga", "Ga"], "cartesian_positions_angstrom": [[-3.748, 4.452, -16.771], [-0.875, 4.452, -16.774], [2.329, 5.868, -16.761], [2.328, 3.036, -16.741], [0.003, 6.752, -15.557], [0.014, 2.113, -15.558], [-2.31, 3.083, -14.287], [3.798, 4.412, -14.243], [0.856, 4.41, -14.239], [-2.312, 6.028, -14.059], [-0.169, 2.084, -12.722], [0.185, 6.726, -12.725], [-2.311, 4.55, -11.461], [2.328, 4.052, -11.483], [0.003, 0.001, -9.831], [0.013, 4.638, -9.83], [-0.006, 2.304, -8.188], [0.016, 6.943, -8.191], [-2.316, 2.318, -6.535], [2.325, 2.314, -6.55], [-2.32, 4.639, -4.92], [2.32, 4.639, -4.92], [4.639, 4.639, -3.28], [0.0, 4.639, -3.28], [0.0, 2.32, -1.64], [0.0, 6.959, -1.64], [2.32, 6.959, 0.0], [2.32, 2.32, 0.0], [-2.32, 4.639, 1.64], [2.32, 4.639, 1.64], [4.639, 4.639, 3.28], [0.0, 4.639, 3.28], [0.0, 2.32, 4.92], [0.0, 6.959, 4.92], [2.315, 6.953, 6.558], [2.322, 2.314, 6.586], [-2.607, 4.616, 8.231], [2.619, 4.653, 8.226], [0.007, 4.61, 8.775], [-1.352, 6.917, 11.381], [0.272, 4.214, 11.982], [-4.33, 4.906, 12.022], [0.91, 6.876, 13.558], [-2.044, 5.332, 13.654], [2.574, 3.806, 13.648], [-0.7, 2.241, 13.832], [-4.419, 4.538, 15.033], [0.221, 4.585, 15.054], [1.11, 2.24, 16.276], [-2.123, 3.678, 16.24], [2.524, 5.451, 16.248], [-0.679, 6.885, 16.256], [0.206, 4.563, 17.627], [-4.428, 4.558, 17.638], [2.525, 3.68, 18.976], [-0.669, 2.241, 19.015], [1.094, 6.877, 19.016], [-2.11, 5.446, 18.986], [-4.426, 4.56, 20.316], [0.204, 4.564, 20.327], [-2.111, 3.673, 21.636], [-0.666, 6.886, 21.638], [1.084, 2.243, 21.647], [2.532, 5.429, 21.625], [0.202, 4.562, 22.976], [-4.42, 4.557, 22.979]]}}], "notes_on_the_results": {"notes": ["in cell 1 the two interfaces together are rich in the semiconductor's anions, as the search could choose among a face's endings and add atoms; a real contact with fewer to draw on could have another barrier", "the search could add or remove atoms at the chemical potentials given, as if from a reservoir, and the interface energy includes what that gained; had the two crystals been their only source, with pure elements left over, the same cells would give 1.05 J/m², or less if those elements reacted in turn", "the calculated gap is 0.2 to 0.4 eV narrower than the measured one"]}, "run_times": ["structure search with the learned potential PET-MAD, 2 runs (66 to 121 atoms): 273 to 395 s each on 16 vCPUs (Intel Xeon).", "r²SCAN relaxation in our DFT code (66 atoms): 136 s on 16 vCPUs (Intel Xeon).", "r²SCAN single point in our DFT code (66 atoms): 283 s on 16 vCPUs (AMD EPYC)."]}